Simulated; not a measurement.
{"formula": "CsCuS3", "space_group": "C2/c", "property": "relaxed structure and formation energy", "method": {"name": "r²SCAN+rVV10", "program": "dft"}, "notes": ["The hull is built from a list of measured and predicted phases of these elements, in the same method. Most of those were relaxed by a learned potential and then loosely by DFT, which in a few left the potential's cell as it was.", "In our tests the cohesive energies of 22 transition metals missed by 0.4 eV per atom on average, and a compound carries its elements' errors in proportion.", "A label such as S1 counts that element's sites, in the structure's order.", "The formation energy is relative to bcc Cs, fcc Cu and orthorhombic S₈.", "Our list of phases has no other structure of this formula, so none was compared.", "r²SCAN+rVV10 puts Cu's and Ag's filled d levels too high, so such a compound's gap is typically 0.6 to 1.1 eV too narrow, and can close."], "caution": "Some of these results are doubtful; see the notes after them.", "structure": {"cell": {"a": 5.95, "b": 13.435, "c": 7.015, "beta": 118.85}, "sites": [["Cs", "4e", 0, 0.1564, 0.25], ["Cu", "4e", 0, 0.4942, 0.25], ["S", "4e", 0, 0.8254, 0.25], ["S", "8f", 0.1693, 0.4112, 0.0679]], "relaxed_in": "r²SCAN+rVV10", "before_relaxation": {"source": "a calculated one from the Open Quantum Materials Database", "space_group": "C2/c", "cell": {"a": 5.904, "b": 13.579, "c": 7.246, "beta": 113.14}, "sites": [["Cs", "4e", 0, 0.1551, 0.25], ["Cu", "4e", 0, 0.4535, 0.25], ["S", "4e", 0, 0.8308, 0.25], ["S", "8f", 0.2039, 0.4207, 0.0626]]}}, "values": {"formation_energy_eV_per_atom": -0.606, "energy_above_hull_meV_per_atom": 52, "cohesive_energy_eV_per_atom": 3.43, "band_gap_eV": 1.1, "gap_is_direct": false, "least_direct_gap_eV": 1.27, "density_g_per_cm3": 3.96, "volume_Å3_per_atom": 24.56, "magnetic_order": "none", "dimensions_of_bonding": 3, "is_polar": false, "nearest_neighbours_Å": {"S–S": 2.1, "Cu–S": 2.27, "Cs–S": 3.52}, "neighbours": {"Cs": "12 S at 3.52 to 3.95 Å and 4 Cu (2 at 3.69 and 2 at 3.90 Å) [2 more S at 4.30 Å]", "Cu": "4 S (2 at 2.27 and 2 at 2.33 Å) [CuS₄, with angles of 80, 114, 121 and 135°]", "S1": "2 S at 2.10 Å (113° apart) and 4 Cs (2 at 3.52 and 2 at 3.74 Å)", "S2": "1 S at 2.10 Å, 2 Cu at 2.27 and 2.33 Å and 4 Cs (1 at 3.62, 2 at 3.73 and 1 at 3.95 Å)"}, "shortest_distances_of_other_pairs_Å": {"Cu–Cu": 3.51}, "lowest_mixture_of_other_formulas": [{"formula": "Cs2S5", "space_group": "P2_12_12_1", "share_of_atoms": 0.509, "formation_energy_eV_per_atom": -0.779, "structure_is_from": "the Materials Project"}, {"formula": "CsCu3S3", "space_group": "Pm-3n", "share_of_atoms": 0.382, "formation_energy_eV_per_atom": -0.623, "structure_is_from": "Alexandria"}, {"formula": "CuS2", "space_group": "Pnnm", "share_of_atoms": 0.109, "formation_energy_eV_per_atom": -0.214, "structure_is_from": "the Materials Project"}], "energy_above_that_mixture_meV_per_atom": 52}, "notes_on_the_results": {"notes": ["DFT reaches this structure both by itself and after a learned potential has taken the relaxation's first steps. No distortion of lower symmetry was looked for, except any that an order of spins or orbitals brings, so the crystal may be unstable against one.", "The crystal's relaxation moved far from the starting structure.", "Through its 4 S, Cu shares edges with 2 Cu. That count leaves out Cs.", "No moments survive from a start with parallel spins.", "The band gap is indirect, from a point near k = (0.2, 0, −0.31) to the zone-boundary point k = (0.5, 0.5, −0.5). The least direct gap lies at a point near k = (0.32, 0.45, −0.33). Here k is in the reciprocal axes of the conventional cell."], "on_the_method": {"known_error": "On compounds with a large volume per atom in our tests, it missed measured formation enthalpies by 0.06 eV per atom and volumes by 1.7% on average. Its competing phases and elements may have used any of our builds. Put on one zero, their energies agreed within 0.13 meV per atom in nine of ten, but about one magnetic run in fifty ended in another state."}}, "run_times": {"relaxation_and_ground_state": ["The learned potential PET-MAD, first guess at the structure, which DFT may not use (10 atoms): 34 s on 4 vCPUs (AMD EPYC).", "r²SCAN+rVV10 single point, 2 runs (10 atoms, 40 k-points, spin-polarised): 20 to 25 s each on 4 vCPUs (Intel Xeon Platinum 8259CL).", "r²SCAN+rVV10 single point (10 atoms, 192 k-points): 4 s on 16 vCPUs (AMD EPYC 9R45).", "r²SCAN+rVV10 relaxation, 3 runs (10 atoms): from 12 s (24 k-points, 9 steps) to 23 s (40 k-points, 9 steps) on 4 vCPUs (Intel Xeon 6975P-C), summing to 48 s.", "r²SCAN+rVV10 single point with band energies, 3 runs (10 atoms, 40 k-points): from 18 s (bands at 61 k-points) to 28 s (bands at 97 k-points) on 4 vCPUs (Intel Xeon), summing to 66 s.", "Together these used 14 vCPU-minutes."]}}